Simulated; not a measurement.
{"material": "amorphous Mg₂Y₂O₅ on GaN", "family": "amorphous insulators on GaN and silicon carbide", "design": {"channel": "GaN", "host": "Y", "guest": "Mg", "share": 0.5, "nitrogen": 0}, "what": "one periodic stack of amorphous Mg₂Y₂O₅ and GaN(0001), with two interfaces", "formula": "Ga120Mg26Y26H18N120O74", "method": "Quenched from the melt with the learned potential PET-MAD, and partly relaxed in r²SCAN with the channel's inner planes held. The barriers use this stack's line-up, HSE06 edges for the channel, and dielectric-dependent PBE0 edges for the vibrating glass. The channel is two mirrored halves, whose backs are capped with hydrogen and face each other across a gap.", "check_against_measurements": {"summary": "Barriers for holes were compared with 18 photoemission values from three groups, mostly of simple oxides on GaN. A change of insulator within one group's values was 0.63 eV off, against 1.03 eV for predicting no change, but among the metal oxides alone it was hardly better than predicting no change. Barriers for electrons failed the same check (1.6 eV off, no better than no change), and oxynitrides, the interface's own dipole and the other properties are unchecked.", "properties": {"barrier for holes": {"bar": "missed, with an error in a change of 0.63 eV, where 0.5 was allowed and predicting no change gives 1.03", "least_change_taken_as_resolved": "0.65 eV"}}, "failed": {"barrier for electrons": "an error in a change of 1.63 eV, against a bar of 0.50 and 1.60 for predicting no change"}}, "known_limit": "Against 12 measured cases on GaN and SiC, ten of this method's conduction edges were within about 0.8 eV, as often high as low. MgO's was about 3 eV too low, and that of an oxide of Al and Ti 1.5 eV too high. So a change in the barrier for electrons between insulators was no better than predicting none.", "caveats": ["By our own rule, a cell is partly crystallised if its cations' strongest Bragg peak is over half a perfect crystal's. Glassy ones have 0.15 to 0.4 of it, and some lie between.", "The hybrid's gaps of these glasses can miss those of real films by about 2 eV either way. Silica's is 9.9 eV against a measured 8.9 (Afanas'ev and Stesmans, 2000), and MgO's barriers on GaN are 2.3 eV for holes and 0.1 for electrons, against a measured 1.2 and 2.8 (Supardan and colleagues, 2019)."], "against_photoemission": "This very pair wasn't compared. In the check's MgO on GaN, the insulator's conduction edge over the channel's valence edge is 2.91 eV below one group's measured value, and the barrier for holes is 1.12 eV above one group's measured value. This design may miss by another amount.", "quench_ps": 13.8, "partly_crystallised": false, "strongest_bragg_peak_of_the_cations": 0.378, "barriers_ev": {"electrons": 1.182, "holes": 1.336}, "r2scan_gap_at_one_k_point_ev": 2.258, "largest_force_left_ev_angstrom": 0.093, "structure_from_learned_potential": {"lattice_angstrom": [[9.567, 5.524, 0.0], [-9.567, 5.524, 0.0], [0.0, 0.0, 45.272]], "sites_fractional": [["Ga", 0.0014, 0.5014, 0.6106], ["Ga", 0.1704, 0.8351, 0.6191], ["Ga", 0.9971, 0.9979, 0.6223], ["Ga", 0.1651, 0.3313, 0.6215], ["Ga", 0.3327, 0.6669, 0.6176], ["Ga", 0.3257, 0.1619, 0.6204], ["Ga", 0.501, 0.5006, 0.62], ["Ga", 0.6626, 0.8282, 0.6184], ["Ga", 0.5024, 0.0043, 0.6199], ["Ga", 0.6677, 0.3329, 0.6207], ["Ga", 0.8326, 0.6651, 0.6214], ["Ga", 0.8335, 0.1677, 0.6195], ["N", 0.1664, 0.668, 0.6035], ["N", 0.3347, 0.0019, 0.6052], ["N", 0.1608, 0.1647, 0.6061], ["N", 0.3319, 0.4968, 0.6059], ["N", 0.499, 0.8352, 0.6049], ["N", 0.4989, 0.3307, 0.6069], ["N", 0.6681, 0.663, 0.605], ["N", 0.8323, 0.9996, 0.6061], ["N", 0.6692, 0.17, 0.6053], ["N", 0.8324, 0.4997, 0.6057], ["N", 0.9989, 0.8319, 0.6068], ["N", 0.0014, 0.3336, 0.6052], ["Ga", 0.1686, 0.669, 0.5606], ["Ga", 0.3341, 0.0009, 0.5624], ["Ga", 0.1656, 0.1659, 0.563], ["Ga", 0.3332, 0.4988, 0.5627], ["Ga", 0.5005, 0.8344, 0.5621], ["Ga", 0.4994, 0.3326, 0.5632], ["Ga", 0.6667, 0.6659, 0.5623], ["Ga", 0.8338, 0.9997, 0.5628], ["Ga", 0.6668, 0.167, 0.5624], ["Ga", 0.8307, 0.5001, 0.5616], ["Ga", 0.9996, 0.8336, 0.5632], ["Ga", 0.0005, 0.3311, 0.5614], ["N", 0.0, 0.5, 0.5483], ["N", 0.1667, 0.8333, 0.5483], ["N", 0.0, 0.0, 0.5483], ["N", 0.1667, 0.3333, 0.5483], ["N", 0.3333, 0.6667, 0.5483], ["N", 0.3333, 0.1667, 0.5483], ["N", 0.5, 0.5, 0.5483], ["N", 0.6667, 0.8333, 0.5483], ["N", 0.5, 0.0, 0.5483], ["N", 0.6667, 0.3333, 0.5483], ["N", 0.8333, 0.6667, 0.5483], ["N", 0.8333, 0.1667, 0.5483], ["Ga", 0.0, 0.5, 0.505], ["Ga", 0.1667, 0.8333, 0.505], ["Ga", 0.0, 0.0, 0.505], ["Ga", 0.1667, 0.3333, 0.505], ["Ga", 0.3333, 0.6667, 0.505], ["Ga", 0.3333, 0.1667, 0.505], ["Ga", 0.5, 0.5, 0.505], ["Ga", 0.6667, 0.8333, 0.505], ["Ga", 0.5, 0.0, 0.505], ["Ga", 0.6667, 0.3333, 0.505], ["Ga", 0.8333, 0.6667, 0.505], ["Ga", 0.8333, 0.1667, 0.505], ["N", 0.1667, 0.6667, 0.4909], ["N", 0.3333, 1.0, 0.4909], ["N", 0.1667, 0.1667, 0.4909], ["N", 0.3333, 0.5, 0.4909], ["N", 0.5, 0.8333, 0.4909], ["N", 0.5, 0.3333, 0.4909], ["N", 0.6667, 0.6667, 0.4909], ["N", 0.8333, 1.0, 0.4909], ["N", 0.6667, 0.1667, 0.4909], ["N", 0.8333, 0.5, 0.4909], ["N", 0.0, 0.8333, 0.4909], ["N", 1.0, 0.3333, 0.4909], ["Ga", 0.1667, 0.6667, 0.4477], ["Ga", 0.3333, 1.0, 0.4477], ["Ga", 0.1667, 0.1667, 0.4477], ["Ga", 0.3333, 0.5, 0.4477], ["Ga", 0.5, 0.8333, 0.4477], ["Ga", 0.5, 0.3333, 0.4477], ["Ga", 0.6667, 0.6667, 0.4477], ["Ga", 0.8333, 1.0, 0.4477], ["Ga", 0.6667, 0.1667, 0.4477], ["Ga", 0.8333, 0.5, 0.4477], ["Ga", 0.0, 0.8333, 0.4477], ["Ga", 1.0, 0.3333, 0.4477], ["N", 0.0, 0.5, 0.4335], ["N", 0.1667, 0.8333, 0.4335], ["N", 0.0, 0.0, 0.4335], ["N", 0.1667, 0.3333, 0.4335], ["N", 0.3333, 0.6667, 0.4335], ["N", 0.3333, 0.1667, 0.4335], ["N", 0.5, 0.5, 0.4335], ["N", 0.6667, 0.8333, 0.4335], ["N", 0.5, 0.0, 0.4335], ["N", 0.6667, 0.3333, 0.4335], ["N", 0.8333, 0.6667, 0.4335], ["N", 0.8333, 0.1667, 0.4335], ["Ga", 0.0, 0.5, 0.3903], ["Ga", 0.1667, 0.8333, 0.3903], ["Ga", 0.0, 0.0, 0.3903], ["Ga", 0.1667, 0.3333, 0.3903], ["Ga", 0.3333, 0.6667, 0.3903], ["Ga", 0.3333, 0.1667, 0.3903], ["Ga", 0.5, 0.5, 0.3903], ["Ga", 0.6667, 0.8333, 0.3903], ["Ga", 0.5, 0.0, 0.3903], ["Ga", 0.6667, 0.3333, 0.3903], ["Ga", 0.8333, 0.6667, 0.3903], ["Ga", 0.8333, 0.1667, 0.3903], ["N", 0.1667, 0.6667, 0.3761], ["N", 0.3333, 1.0, 0.3761], ["N", 0.1667, 0.1667, 0.3761], ["N", 0.3333, 0.5, 0.3761], ["N", 0.5, 0.8333, 0.3761], ["N", 0.5, 0.3333, 0.3761], ["N", 0.6667, 0.6667, 0.3761], ["N", 0.8333, 1.0, 0.3761], ["N", 0.6667, 0.1667, 0.3761], ["N", 0.8333, 0.5, 0.3761], ["N", 0.0, 0.8333, 0.3761], ["N", 1.0, 0.3333, 0.3761], ["H", 0.3333, 1.0, 0.3536], ["H", 0.1667, 0.1667, 0.3536], ["H", 0.3333, 0.5, 0.3536], ["H", 0.5, 0.8333, 0.3536], ["H", 0.6667, 0.6667, 0.3536], ["H", 0.6667, 0.1667, 0.3536], ["H", 0.8333, 0.5, 0.3536], ["H", 0.0, 0.8333, 0.3536], ["H", 1.0, 0.3333, 0.3536], ["Ga", 0.0017, 0.5067, 0.0005], ["Ga", 0.1663, 0.8351, 0.9991], ["Ga", 0.9987, 0.0008, 0.0001], ["Ga", 0.1679, 0.3373, 0.9998], ["Ga", 0.3383, 0.6747, 0.9993], ["Ga", 0.3329, 0.1691, 0.0006], ["Ga", 0.5009, 0.5039, 0.0002], ["Ga", 0.6672, 0.8345, 0.0001], ["Ga", 0.4974, 0.0047, 0.0005], ["Ga", 0.6649, 0.3372, 0.0008], ["Ga", 0.8341, 0.6704, 0.9993], ["Ga", 0.8318, 0.169, 0.0014], ["N", 0.1697, 0.6707, 0.0138], ["N", 0.3304, 0.0012, 0.0146], ["N", 0.1653, 0.1696, 0.014], ["N", 0.3338, 0.5049, 0.0136], ["N", 0.5027, 0.8394, 0.0141], ["N", 0.4986, 0.3364, 0.0146], ["N", 0.6677, 0.6693, 0.0144], ["N", 0.8326, 0.0022, 0.0142], ["N", 0.6656, 0.1701, 0.0144], ["N", 0.8337, 0.5034, 0.0141], ["N", 0.0006, 0.8351, 0.0141], ["N", 0.0002, 0.3372, 0.0136], ["Ga", 0.1675, 0.6676, 0.0571], ["Ga", 0.3326, 0.9998, 0.0574], ["Ga", 0.1665, 0.167, 0.0572], ["Ga", 0.3336, 0.5008, 0.057], ["Ga", 0.5005, 0.834, 0.0572], ["Ga", 0.4998, 0.3338, 0.0575], ["Ga", 0.6671, 0.667, 0.0573], ["Ga", 0.8333, 0.9999, 0.0574], ["Ga", 0.6663, 0.167, 0.0576], ["Ga", 0.8335, 0.5007, 0.0573], ["Ga", 0.0002, 0.8333, 0.0571], ["Ga", 0.0005, 0.3341, 0.0572], ["N", 0.0, 0.5, 0.0715], ["N", 0.1667, 0.8333, 0.0715], ["N", 0.0, 0.0, 0.0715], ["N", 0.1667, 0.3333, 0.0715], ["N", 0.3333, 0.6667, 0.0715], ["N", 0.3333, 0.1667, 0.0715], ["N", 0.5, 0.5, 0.0715], ["N", 0.6667, 0.8333, 0.0715], ["N", 0.5, 0.0, 0.0715], ["N", 0.6667, 0.3333, 0.0715], ["N", 0.8333, 0.6667, 0.0715], ["N", 0.8333, 0.1667, 0.0715], ["Ga", 0.0, 0.5, 0.1147], ["Ga", 0.1667, 0.8333, 0.1147], ["Ga", 0.0, 0.0, 0.1147], ["Ga", 0.1667, 0.3333, 0.1147], ["Ga", 0.3333, 0.6667, 0.1147], ["Ga", 0.3333, 0.1667, 0.1147], ["Ga", 0.5, 0.5, 0.1147], ["Ga", 0.6667, 0.8333, 0.1147], ["Ga", 0.5, 0.0, 0.1147], ["Ga", 0.6667, 0.3333, 0.1147], ["Ga", 0.8333, 0.6667, 0.1147], ["Ga", 0.8333, 0.1667, 0.1147], ["N", 0.1667, 0.6667, 0.1289], ["N", 0.3333, 1.0, 0.1289], ["N", 0.1667, 0.1667, 0.1289], ["N", 0.3333, 0.5, 0.1289], ["N", 0.5, 0.8333, 0.1289], ["N", 0.5, 0.3333, 0.1289], ["N", 0.6667, 0.6667, 0.1289], ["N", 0.8333, 1.0, 0.1289], ["N", 0.6667, 0.1667, 0.1289], ["N", 0.8333, 0.5, 0.1289], ["N", 0.0, 0.8333, 0.1289], ["N", 1.0, 0.3333, 0.1289], ["Ga", 0.1667, 0.6667, 0.1721], ["Ga", 0.3333, 1.0, 0.1721], ["Ga", 0.1667, 0.1667, 0.1721], ["Ga", 0.3333, 0.5, 0.1721], ["Ga", 0.5, 0.8333, 0.1721], ["Ga", 0.5, 0.3333, 0.1721], ["Ga", 0.6667, 0.6667, 0.1721], ["Ga", 0.8333, 1.0, 0.1721], ["Ga", 0.6667, 0.1667, 0.1721], ["Ga", 0.8333, 0.5, 0.1721], ["Ga", 0.0, 0.8333, 0.1721], ["Ga", 1.0, 0.3333, 0.1721], ["N", 0.0, 0.5, 0.1862], ["N", 0.1667, 0.8333, 0.1862], ["N", 0.0, 0.0, 0.1862], ["N", 0.1667, 0.3333, 0.1862], ["N", 0.3333, 0.6667, 0.1862], ["N", 0.3333, 0.1667, 0.1862], ["N", 0.5, 0.5, 0.1862], ["N", 0.6667, 0.8333, 0.1862], ["N", 0.5, 0.0, 0.1862], ["N", 0.6667, 0.3333, 0.1862], ["N", 0.8333, 0.6667, 0.1862], ["N", 0.8333, 0.1667, 0.1862], ["Ga", 0.0, 0.5, 0.2295], ["Ga", 0.1667, 0.8333, 0.2295], ["Ga", 0.0, 0.0, 0.2295], ["Ga", 0.1667, 0.3333, 0.2295], ["Ga", 0.3333, 0.6667, 0.2295], ["Ga", 0.3333, 0.1667, 0.2295], ["Ga", 0.5, 0.5, 0.2295], ["Ga", 0.6667, 0.8333, 0.2295], ["Ga", 0.5, 0.0, 0.2295], ["Ga", 0.6667, 0.3333, 0.2295], ["Ga", 0.8333, 0.6667, 0.2295], ["Ga", 0.8333, 0.1667, 0.2295], ["N", 0.1667, 0.6667, 0.2436], ["N", 0.3333, 1.0, 0.2436], ["N", 0.1667, 0.1667, 0.2436], ["N", 0.3333, 0.5, 0.2436], ["N", 0.5, 0.8333, 0.2436], ["N", 0.5, 0.3333, 0.2436], ["N", 0.6667, 0.6667, 0.2436], ["N", 0.8333, 1.0, 0.2436], ["N", 0.6667, 0.1667, 0.2436], ["N", 0.8333, 0.5, 0.2436], ["N", 0.0, 0.8333, 0.2436], ["N", 1.0, 0.3333, 0.2436], ["H", 0.3333, 1.0, 0.2661], ["H", 0.1667, 0.1667, 0.2661], ["H", 0.3333, 0.5, 0.2661], ["H", 0.5, 0.8333, 0.2661], ["H", 0.6667, 0.6667, 0.2661], ["H", 0.6667, 0.1667, 0.2661], ["H", 0.8333, 0.5, 0.2661], ["H", 0.0, 0.8333, 0.2661], ["H", 1.0, 0.3333, 0.2661], ["O", 0.3447, 0.3003, 0.8681], ["Y", 0.3589, 0.7322, 0.8652], ["O", 0.0198, 0.1404, 0.8561], ["O", 0.7933, 0.1476, 0.8246], ["O", 0.3329, 0.1672, 0.9599], ["Mg", 0.3289, 0.8589, 0.9349], ["O", 0.3817, 0.1756, 0.7873], ["Mg", 0.8296, 0.8321, 0.9353], ["O", 0.2177, 0.3021, 0.8118], ["O", 0.352, 0.5195, 0.9061], ["Mg", 0.9933, 0.3207, 0.6884], ["O", 0.1737, 0.6625, 0.8975], ["O", 0.006, 0.5218, 0.9588], ["O", 0.0982, 0.9718, 0.7177], ["Mg", 0.1938, 0.8923, 0.8206], ["Mg", 0.8455, 0.2153, 0.7399], ["Mg", 0.1627, 0.9982, 0.9393], ["O", 0.9926, 0.9947, 0.9594], ["O", 0.065, 0.4348, 0.8402], ["Mg", 0.172, 0.1308, 0.791], ["O", 0.6694, 0.6702, 0.9075], ["O", 0.6383, 0.4869, 0.7197], ["Y", 0.9416, 0.9522, 0.7479], ["Y", 0.8321, 0.348, 0.9354], ["Y", 0.198, 0.3983, 0.7624], ["O", 0.5062, 0.5036, 0.6612], ["Mg", 0.0103, 0.5149, 0.8754], ["Y", 0.2618, 0.991, 0.7486], ["Mg", 0.672, 0.5203, 0.9377], ["O", 0.6935, 0.1483, 0.7723], ["Y", 0.7864, 0.9814, 0.6847], ["O", 0.1699, 0.3438, 0.9583], ["Y", 0.8569, 0.7188, 0.8731], ["O", 0.6306, 0.5188, 0.8491], ["Mg", 0.3609, 0.7632, 0.7883], ["O", 0.1865, 0.8284, 0.6587], ["O", 0.5705, 0.8259, 0.7869], ["O", 0.6793, 0.3408, 0.6623], ["Y", 0.1844, 0.53, 0.9328], ["O", 0.8573, 0.3569, 0.7099], ["O", 0.6658, 0.0501, 0.7138], ["O", 0.7878, 0.7567, 0.7759], ["O", 0.35, 0.3565, 0.7097], ["O", 0.1471, 0.3321, 0.6623], ["Y", 0.1533, 0.1676, 0.6953], ["O", 0.9986, 0.8452, 0.9087], ["Y", 0.7828, 0.012, 0.8609], ["Y", 0.9938, 0.1624, 0.9316], ["Mg", 0.8189, 0.3079, 0.7973], ["O", 0.7646, 0.8226, 0.8397], ["Y", 0.486, 0.3087, 0.6838], ["O", 0.6559, 0.8046, 0.6579], ["Y", 0.3472, 0.3347, 0.9308], ["O", 0.3032, 0.1637, 0.6607], ["Mg", 0.7831, 0.5864, 0.7566], ["O", 0.5379, 0.9489, 0.8501], ["O", 0.5414, 0.3684, 0.9098], ["O", 0.1447, 0.4546, 0.717], ["O", 0.4565, 0.1607, 0.724], ["O", 0.3554, 0.6962, 0.958], ["O", 0.452, 0.7191, 0.7103], ["O", 0.0384, 0.8723, 0.8444], ["Mg", 0.471, 0.0273, 0.8822], ["Mg", 0.9234, 0.8754, 0.8107], ["O", 0.4696, 0.859, 0.9058], ["O", 0.986, 0.9861, 0.6632], ["Y", 0.3688, 0.8403, 0.6854], ["O", 0.1986, 0.1954, 0.751], ["O", 0.5052, 0.5112, 0.9594], ["O", 0.4896, 0.0147, 0.9596], ["O", 0.9194, 0.6439, 0.7222], ["Mg", 0.7433, 0.0129, 0.7921], ["Y", 0.4593, 0.3471, 0.752], ["Y", 0.6824, 0.3708, 0.8755], ["O", 0.8927, 0.5166, 0.7849], ["Y", 0.1839, 0.3576, 0.8643], ["O", 0.9527, 0.1383, 0.7165], ["O", 0.8261, 0.1705, 0.9596], ["O", 0.1971, 0.5977, 0.7751], ["Y", 0.5898, 0.6556, 0.8125], ["O", 0.8493, 0.5201, 0.9068], ["O", 0.4212, 0.591, 0.8462], ["Mg", 0.796, 0.4876, 0.6952], ["O", 0.9373, 0.0454, 0.7911], ["O", 0.9781, 0.3128, 0.7753], ["O", 0.6433, 0.2928, 0.828], ["Y", 0.6449, 0.9895, 0.9344], ["O", 0.6482, 0.1798, 0.9038], ["O", 0.1015, 0.9268, 0.7846], ["Mg", 0.6849, 0.1817, 0.6813], ["O", 0.6601, 0.3417, 0.9598], ["Mg", 0.7579, 0.4987, 0.8168], ["Y", 0.1798, 0.0477, 0.8748], ["Y", 0.4347, 0.3129, 0.8255], ["O", 0.3515, 0.0618, 0.8433], ["O", 0.3267, 0.0199, 0.9091], ["O", 0.0109, 0.3553, 0.9048], ["Y", 0.5817, 0.725, 0.7445], ["O", 0.8145, 0.9935, 0.9081], ["O", 0.8343, 0.6735, 0.9585], ["O", 0.5202, 0.0247, 0.6601], ["Mg", 0.4956, 0.1771, 0.9371], ["O", 0.1633, 0.1557, 0.9127], ["O", 0.2479, 0.7519, 0.8249], ["Y", 0.0242, 0.806, 0.6872], ["O", 0.2117, 0.798, 0.7205], ["O", 0.6103, 0.4758, 0.7893], ["O", 0.6662, 0.8302, 0.9587], ["Mg", 0.5091, 0.5306, 0.88], ["O", 0.4309, 0.534, 0.7661], ["O", 0.4064, 0.9451, 0.773], ["O", 0.8888, 0.5526, 0.8499], ["O", 0.7712, 0.8147, 0.7149], ["O", 0.3091, 0.6618, 0.657], ["O", 0.83, 0.645, 0.6627], ["Mg", 0.5108, 0.669, 0.9364], ["Y", 0.5249, 0.0748, 0.8131], ["Mg", 0.9961, 0.6885, 0.9353], ["O", 0.8421, 0.1823, 0.6601], ["Mg", 0.0772, 0.5697, 0.8103], ["O", 0.1641, 0.8331, 0.9579], ["Y", 0.0611, 0.5779, 0.7387], ["Mg", 0.0011, 0.2282, 0.8157], ["Y", 0.33, 0.5207, 0.6868], ["Mg", 0.675, 0.6635, 0.6809], ["Mg", 0.5516, 0.0679, 0.7433]]}, "structure_after_r2scan": {"lattice_angstrom": [[9.567, 5.524, 0.0], [-9.567, 5.524, 0.0], [0.0, 0.0, 45.272]], "sites_fractional": [["Ga", 0.0027, 0.4997, 0.6111], ["Ga", 0.173, 0.8337, 0.6193], ["Ga", 0.9989, 0.9952, 0.6224], ["Ga", 0.1663, 0.3285, 0.6215], ["Ga", 0.3335, 0.6642, 0.618], ["Ga", 0.3275, 0.1604, 0.6206], ["Ga", 0.5026, 0.4983, 0.6203], ["Ga", 0.6634, 0.8261, 0.6186], ["Ga", 0.5034, 0.0021, 0.6201], ["Ga", 0.6694, 0.3306, 0.621], ["Ga", 0.8346, 0.663, 0.6213], ["Ga", 0.8345, 0.1649, 0.6196], ["N", 0.168, 0.666, 0.6036], ["N", 0.3364, 0.0008, 0.6052], ["N", 0.1623, 0.1623, 0.6061], ["N", 0.3335, 0.4947, 0.606], ["N", 0.4997, 0.8329, 0.605], ["N", 0.5006, 0.329, 0.6069], ["N", 0.6695, 0.6613, 0.6051], ["N", 0.8337, 0.9972, 0.6062], ["N", 0.6705, 0.168, 0.6053], ["N", 0.8334, 0.4974, 0.6056], ["N", 0.0011, 0.8299, 0.6068], ["N", 0.0024, 0.3318, 0.6054], ["Ga", 0.1687, 0.6688, 0.5609], ["Ga", 0.3344, 0.0009, 0.5626], ["Ga", 0.1658, 0.1656, 0.5631], ["Ga", 0.3334, 0.4986, 0.5628], ["Ga", 0.5005, 0.8342, 0.5624], ["Ga", 0.4996, 0.3324, 0.5634], ["Ga", 0.6669, 0.6658, 0.5625], ["Ga", 0.8339, 0.9993, 0.5631], ["Ga", 0.6668, 0.1667, 0.5626], ["Ga", 0.8309, 0.4999, 0.5618], ["Ga", 0.9998, 0.8334, 0.5634], ["Ga", 0.0006, 0.3309, 0.5617], ["N", 0.0, 0.5, 0.5483], ["N", 0.1667, 0.8333, 0.5483], ["N", 0.0, 0.0, 0.5483], ["N", 0.1667, 0.3333, 0.5483], ["N", 0.3333, 0.6667, 0.5483], ["N", 0.3333, 0.1667, 0.5483], ["N", 0.5, 0.5, 0.5483], ["N", 0.6667, 0.8333, 0.5483], ["N", 0.5, 0.0, 0.5483], ["N", 0.6667, 0.3333, 0.5483], ["N", 0.8333, 0.6667, 0.5483], ["N", 0.8333, 0.1667, 0.5483], ["Ga", 0.0, 0.5, 0.505], ["Ga", 0.1667, 0.8333, 0.505], ["Ga", 0.0, 0.0, 0.505], ["Ga", 0.1667, 0.3333, 0.505], ["Ga", 0.3333, 0.6667, 0.505], ["Ga", 0.3333, 0.1667, 0.505], ["Ga", 0.5, 0.5, 0.505], ["Ga", 0.6667, 0.8333, 0.505], ["Ga", 0.5, 0.0, 0.505], ["Ga", 0.6667, 0.3333, 0.505], ["Ga", 0.8333, 0.6667, 0.505], ["Ga", 0.8333, 0.1667, 0.505], ["N", 0.1667, 0.6667, 0.4909], ["N", 0.3333, 1.0, 0.4909], ["N", 0.1667, 0.1667, 0.4909], ["N", 0.3333, 0.5, 0.4909], ["N", 0.5, 0.8333, 0.4909], ["N", 0.5, 0.3333, 0.4909], ["N", 0.6667, 0.6667, 0.4909], ["N", 0.8333, 1.0, 0.4909], ["N", 0.6667, 0.1667, 0.4909], ["N", 0.8333, 0.5, 0.4909], ["N", 0.0, 0.8333, 0.4909], ["N", 1.0, 0.3333, 0.4909], ["Ga", 0.1667, 0.6667, 0.4477], ["Ga", 0.3333, 1.0, 0.4477], ["Ga", 0.1667, 0.1667, 0.4477], ["Ga", 0.3333, 0.5, 0.4477], ["Ga", 0.5, 0.8333, 0.4477], ["Ga", 0.5, 0.3333, 0.4477], ["Ga", 0.6667, 0.6667, 0.4477], ["Ga", 0.8333, 1.0, 0.4477], ["Ga", 0.6667, 0.1667, 0.4477], ["Ga", 0.8333, 0.5, 0.4477], ["Ga", 0.0, 0.8333, 0.4477], ["Ga", 1.0, 0.3333, 0.4477], ["N", 0.0, 0.5, 0.4335], ["N", 0.1667, 0.8333, 0.4335], ["N", 0.0, 0.0, 0.4335], ["N", 0.1667, 0.3333, 0.4335], ["N", 0.3333, 0.6667, 0.4335], ["N", 0.3333, 0.1667, 0.4335], ["N", 0.5, 0.5, 0.4335], ["N", 0.6667, 0.8333, 0.4335], ["N", 0.5, 0.0, 0.4335], ["N", 0.6667, 0.3333, 0.4335], ["N", 0.8333, 0.6667, 0.4335], ["N", 0.8333, 0.1667, 0.4335], ["Ga", 0.0, 0.5, 0.3903], ["Ga", 0.1667, 0.8333, 0.3903], ["Ga", 0.0, 0.0, 0.3903], ["Ga", 0.1667, 0.3333, 0.3903], ["Ga", 0.3333, 0.6667, 0.3903], ["Ga", 0.3333, 0.1667, 0.3903], ["Ga", 0.5, 0.5, 0.3903], ["Ga", 0.6667, 0.8333, 0.3903], ["Ga", 0.5, 0.0, 0.3903], ["Ga", 0.6667, 0.3333, 0.3903], ["Ga", 0.8333, 0.6667, 0.3903], ["Ga", 0.8333, 0.1667, 0.3903], ["N", 0.1667, 0.6667, 0.3761], ["N", 0.3333, 1.0, 0.3761], ["N", 0.1667, 0.1667, 0.3761], ["N", 0.3333, 0.5, 0.3761], ["N", 0.5, 0.8333, 0.3761], ["N", 0.5, 0.3333, 0.3761], ["N", 0.6667, 0.6667, 0.3761], ["N", 0.8333, 1.0, 0.3761], ["N", 0.6667, 0.1667, 0.3761], ["N", 0.8333, 0.5, 0.3761], ["N", 0.0, 0.8333, 0.3761], ["N", 1.0, 0.3333, 0.3761], ["H", 0.3333, 1.0, 0.3536], ["H", 0.1667, 0.1667, 0.3536], ["H", 0.3333, 0.5, 0.3536], ["H", 0.5, 0.8333, 0.3536], ["H", 0.6667, 0.6667, 0.3536], ["H", 0.6667, 0.1667, 0.3536], ["H", 0.8333, 0.5, 0.3536], ["H", 0.0, 0.8333, 0.3536], ["H", 1.0, 0.3333, 0.3536], ["Ga", 0.0018, 0.5056, 0.0004], ["Ga", 0.1657, 0.8335, 0.9996], ["Ga", 0.9979, 0.9995, 0.9998], ["Ga", 0.1669, 0.3355, 0.9994], ["Ga", 0.3366, 0.672, 0.9992], ["Ga", 0.3324, 0.1671, 0.0008], ["Ga", 0.5004, 0.5028, 0.0001], ["Ga", 0.666, 0.8326, 0.9999], ["Ga", 0.4975, 0.003, 0.0008], ["Ga", 0.6638, 0.3355, 0.0009], ["Ga", 0.8328, 0.6692, 0.9998], ["Ga", 0.8315, 0.1669, 0.0011], ["N", 0.1692, 0.6693, 0.0141], ["N", 0.3305, 0.9998, 0.0148], ["N", 0.1649, 0.1684, 0.0139], ["N", 0.3329, 0.503, 0.0136], ["N", 0.5016, 0.837, 0.0141], ["N", 0.498, 0.3353, 0.0147], ["N", 0.6667, 0.6681, 0.0146], ["N", 0.8319, 0.0005, 0.0142], ["N", 0.6659, 0.169, 0.0145], ["N", 0.8335, 0.5021, 0.0141], ["N", 0.0002, 0.8343, 0.0142], ["N", 0.9998, 0.3359, 0.0136], ["Ga", 0.1675, 0.6674, 0.0571], ["Ga", 0.3326, 0.9996, 0.0574], ["Ga", 0.1663, 0.1669, 0.057], ["Ga", 0.3333, 0.5005, 0.0569], ["Ga", 0.5003, 0.8337, 0.0571], ["Ga", 0.4997, 0.3338, 0.0575], ["Ga", 0.6669, 0.6669, 0.0573], ["Ga", 0.8331, 0.9997, 0.0572], ["Ga", 0.6664, 0.1669, 0.0575], ["Ga", 0.8334, 0.5006, 0.0572], ["Ga", 0.0002, 0.8334, 0.0571], ["Ga", 0.0004, 0.3339, 0.057], ["N", 0.0, 0.5, 0.0715], ["N", 0.1667, 0.8333, 0.0715], ["N", 0.0, 0.0, 0.0715], ["N", 0.1667, 0.3333, 0.0715], ["N", 0.3333, 0.6667, 0.0715], ["N", 0.3333, 0.1667, 0.0715], ["N", 0.5, 0.5, 0.0715], ["N", 0.6667, 0.8333, 0.0715], ["N", 0.5, 0.0, 0.0715], ["N", 0.6667, 0.3333, 0.0715], ["N", 0.8333, 0.6667, 0.0715], ["N", 0.8333, 0.1667, 0.0715], ["Ga", 0.0, 0.5, 0.1147], ["Ga", 0.1667, 0.8333, 0.1147], ["Ga", 0.0, 0.0, 0.1147], ["Ga", 0.1667, 0.3333, 0.1147], ["Ga", 0.3333, 0.6667, 0.1147], ["Ga", 0.3333, 0.1667, 0.1147], ["Ga", 0.5, 0.5, 0.1147], ["Ga", 0.6667, 0.8333, 0.1147], ["Ga", 0.5, 0.0, 0.1147], ["Ga", 0.6667, 0.3333, 0.1147], ["Ga", 0.8333, 0.6667, 0.1147], ["Ga", 0.8333, 0.1667, 0.1147], ["N", 0.1667, 0.6667, 0.1289], ["N", 0.3333, 1.0, 0.1289], ["N", 0.1667, 0.1667, 0.1289], ["N", 0.3333, 0.5, 0.1289], ["N", 0.5, 0.8333, 0.1289], ["N", 0.5, 0.3333, 0.1289], ["N", 0.6667, 0.6667, 0.1289], ["N", 0.8333, 1.0, 0.1289], ["N", 0.6667, 0.1667, 0.1289], ["N", 0.8333, 0.5, 0.1289], ["N", 0.0, 0.8333, 0.1289], ["N", 1.0, 0.3333, 0.1289], ["Ga", 0.1667, 0.6667, 0.1721], ["Ga", 0.3333, 1.0, 0.1721], ["Ga", 0.1667, 0.1667, 0.1721], ["Ga", 0.3333, 0.5, 0.1721], ["Ga", 0.5, 0.8333, 0.1721], ["Ga", 0.5, 0.3333, 0.1721], ["Ga", 0.6667, 0.6667, 0.1721], ["Ga", 0.8333, 1.0, 0.1721], ["Ga", 0.6667, 0.1667, 0.1721], ["Ga", 0.8333, 0.5, 0.1721], ["Ga", 0.0, 0.8333, 0.1721], ["Ga", 1.0, 0.3333, 0.1721], ["N", 0.0, 0.5, 0.1862], ["N", 0.1667, 0.8333, 0.1862], ["N", 0.0, 0.0, 0.1862], ["N", 0.1667, 0.3333, 0.1862], ["N", 0.3333, 0.6667, 0.1862], ["N", 0.3333, 0.1667, 0.1862], ["N", 0.5, 0.5, 0.1862], ["N", 0.6667, 0.8333, 0.1862], ["N", 0.5, 0.0, 0.1862], ["N", 0.6667, 0.3333, 0.1862], ["N", 0.8333, 0.6667, 0.1862], ["N", 0.8333, 0.1667, 0.1862], ["Ga", 0.0, 0.5, 0.2295], ["Ga", 0.1667, 0.8333, 0.2295], ["Ga", 0.0, 0.0, 0.2295], ["Ga", 0.1667, 0.3333, 0.2295], ["Ga", 0.3333, 0.6667, 0.2295], ["Ga", 0.3333, 0.1667, 0.2295], ["Ga", 0.5, 0.5, 0.2295], ["Ga", 0.6667, 0.8333, 0.2295], ["Ga", 0.5, 0.0, 0.2295], ["Ga", 0.6667, 0.3333, 0.2295], ["Ga", 0.8333, 0.6667, 0.2295], ["Ga", 0.8333, 0.1667, 0.2295], ["N", 0.1667, 0.6667, 0.2436], ["N", 0.3333, 1.0, 0.2436], ["N", 0.1667, 0.1667, 0.2436], ["N", 0.3333, 0.5, 0.2436], ["N", 0.5, 0.8333, 0.2436], ["N", 0.5, 0.3333, 0.2436], ["N", 0.6667, 0.6667, 0.2436], ["N", 0.8333, 1.0, 0.2436], ["N", 0.6667, 0.1667, 0.2436], ["N", 0.8333, 0.5, 0.2436], ["N", 0.0, 0.8333, 0.2436], ["N", 1.0, 0.3333, 0.2436], ["H", 0.3333, 1.0, 0.2661], ["H", 0.1667, 0.1667, 0.2661], ["H", 0.3333, 0.5, 0.2661], ["H", 0.5, 0.8333, 0.2661], ["H", 0.6667, 0.6667, 0.2661], ["H", 0.6667, 0.1667, 0.2661], ["H", 0.8333, 0.5, 0.2661], ["H", 0.0, 0.8333, 0.2661], ["H", 1.0, 0.3333, 0.2661], ["O", 0.3453, 0.2769, 0.8667], ["Y", 0.3647, 0.7197, 0.8651], ["O", 0.0245, 0.128, 0.856], ["O", 0.7939, 0.1256, 0.8239], ["O", 0.3317, 0.1615, 0.9603], ["Mg", 0.3308, 0.8559, 0.9365], ["O", 0.3845, 0.1577, 0.7871], ["Mg", 0.8281, 0.8288, 0.9349], ["O", 0.2218, 0.2873, 0.8112], ["O", 0.3511, 0.5097, 0.9052], ["Mg", 0.9958, 0.3115, 0.6881], ["O", 0.174, 0.6431, 0.8937], ["O", 0.0071, 0.5193, 0.9588], ["O", 0.1036, 0.961, 0.7174], ["Mg", 0.1998, 0.8768, 0.8211], ["Mg", 0.851, 0.2053, 0.7398], ["Mg", 0.1602, 0.9927, 0.9392], ["O", 0.9917, 0.993, 0.9593], ["O", 0.0604, 0.411, 0.838], ["Mg", 0.1739, 0.1141, 0.7911], ["O", 0.6699, 0.6669, 0.9073], ["O", 0.6403, 0.4772, 0.7203], ["Y", 0.9455, 0.9337, 0.7478], ["Y", 0.8307, 0.3448, 0.9361], ["Y", 0.2018, 0.3824, 0.7617], ["O", 0.5092, 0.498, 0.6613], ["Mg", 0.0118, 0.4912, 0.8734], ["Y", 0.2678, 0.98, 0.7486], ["Mg", 0.6717, 0.5175, 0.9373], ["O", 0.7, 0.1353, 0.7722], ["Y", 0.792, 0.9753, 0.685], ["O", 0.1673, 0.3396, 0.9579], ["Y", 0.8622, 0.7052, 0.8736], ["O", 0.6312, 0.5036, 0.849], ["Mg", 0.3666, 0.7489, 0.7869], ["O", 0.1933, 0.8241, 0.6586], ["O", 0.576, 0.81, 0.7864], ["O", 0.6828, 0.3357, 0.6624], ["Y", 0.1826, 0.5239, 0.9312], ["O", 0.8615, 0.3493, 0.71], ["O", 0.6704, 0.0423, 0.7134], ["O", 0.791, 0.7395, 0.7756], ["O", 0.3525, 0.349, 0.7105], ["O", 0.1501, 0.3247, 0.6622], ["Y", 0.1569, 0.1577, 0.6957], ["O", 0.9986, 0.8386, 0.9093], ["Y", 0.7864, 0.9931, 0.8603], ["Y", 0.9935, 0.1588, 0.9299], ["Mg", 0.8266, 0.2932, 0.7978], ["O", 0.7689, 0.8043, 0.8393], ["Y", 0.4897, 0.3034, 0.6844], ["O", 0.6568, 0.8006, 0.658], ["Y", 0.3454, 0.3296, 0.9317], ["O", 0.3079, 0.1609, 0.6607], ["Mg", 0.7875, 0.5695, 0.7576], ["O", 0.5446, 0.934, 0.8515], ["O", 0.5381, 0.3662, 0.9095], ["O", 0.1468, 0.442, 0.7166], ["O", 0.463, 0.1514, 0.7238], ["O", 0.349, 0.6879, 0.958], ["O", 0.4563, 0.7072, 0.711], ["O", 0.0439, 0.8577, 0.8447], ["Mg", 0.4687, 0.0146, 0.8823], ["Mg", 0.928, 0.8571, 0.8105], ["O", 0.4653, 0.8473, 0.907], ["O", 0.9896, 0.9796, 0.6632], ["Y", 0.3761, 0.8332, 0.6857], ["O", 0.2047, 0.179, 0.7509], ["O", 0.5039, 0.509, 0.9594], ["O", 0.4911, 0.0107, 0.9601], ["O", 0.9227, 0.6342, 0.7226], ["Mg", 0.7497, 0.9964, 0.7909], ["Y", 0.4629, 0.3323, 0.7526], ["Y", 0.6809, 0.3601, 0.8764], ["O", 0.899, 0.5021, 0.7856], ["Y", 0.1981, 0.3487, 0.8607], ["O", 0.958, 0.129, 0.7167], ["O", 0.8268, 0.1663, 0.9595], ["O", 0.2028, 0.5828, 0.7739], ["Y", 0.5909, 0.6355, 0.8123], ["O", 0.8393, 0.516, 0.9087], ["O", 0.4206, 0.5723, 0.8458], ["Mg", 0.7979, 0.4799, 0.6957], ["O", 0.9437, 0.0284, 0.7908], ["O", 0.9834, 0.2975, 0.7752], ["O", 0.6492, 0.276, 0.8287], ["Y", 0.6456, 0.9867, 0.9337], ["O", 0.6426, 0.1722, 0.9051], ["O", 0.1069, 0.9092, 0.7846], ["Mg", 0.6873, 0.1749, 0.6814], ["O", 0.657, 0.3374, 0.9601], ["Mg", 0.7625, 0.4812, 0.8175], ["Y", 0.1832, 0.038, 0.8749], ["Y", 0.4418, 0.2926, 0.8252], ["O", 0.3587, 0.043, 0.8438], ["O", 0.3264, 0.0112, 0.9097], ["O", 0.9999, 0.3473, 0.9054], ["Y", 0.5863, 0.7049, 0.7446], ["O", 0.8132, 0.9865, 0.9079], ["O", 0.8307, 0.6711, 0.9593], ["O", 0.5226, 0.0197, 0.6602], ["Mg", 0.4931, 0.1701, 0.9369], ["O", 0.1649, 0.1505, 0.9124], ["O", 0.2557, 0.7365, 0.8241], ["Y", 0.0296, 0.7954, 0.6873], ["O", 0.2147, 0.7854, 0.7198], ["O", 0.6162, 0.4569, 0.7895], ["O", 0.6635, 0.8266, 0.9588], ["Mg", 0.5137, 0.5195, 0.8807], ["O", 0.435, 0.5181, 0.7674], ["O", 0.4129, 0.9317, 0.7724], ["O", 0.8864, 0.5337, 0.8515], ["O", 0.7749, 0.8054, 0.7144], ["O", 0.3115, 0.6543, 0.6574], ["O", 0.8334, 0.6403, 0.6625], ["Mg", 0.5099, 0.6662, 0.9357], ["Y", 0.5341, 0.0567, 0.8137], ["Mg", 0.9905, 0.6836, 0.9367], ["O", 0.8441, 0.1758, 0.6601], ["Mg", 0.0858, 0.5544, 0.8091], ["O", 0.1624, 0.8287, 0.9584], ["Y", 0.0663, 0.5664, 0.7381], ["Mg", 0.0034, 0.2102, 0.8154], ["Y", 0.3316, 0.5114, 0.6868], ["Mg", 0.6785, 0.6596, 0.6803], ["Mg", 0.5576, 0.0579, 0.7433]]}, "definitions": "The barrier for holes is the channel's valence edge less the insulator's, and that for electrons is the insulator's conduction edge less the channel's. By our own rule, the glass's valence edge passes over one filled level for every 20 anions, which in oxides usually puts it 0.2 to 0.7 eV under the highest, and with nitrogen can put it further. Its conduction edge passes over up to as many empty levels that are spread over fewer than ten atoms.", "run_times": ["r²SCAN and HSE06 on the channel's crystal (4 atoms): 11 s on 16 vCPUs (Intel Xeon).", "melt, quench and vibrations of the glass with PET-MAD, 6 runs (108 atoms): 1,428 to 1,977 s each on 4 vCPUs (AMD EPYC).", "r²SCAN relaxation of the glass in the DFT code, 6 runs (108 atoms): 84 to 479 s each on 16 vCPUs (AMD EPYC, Intel Xeon).", "levels of the glass in the DFT code, once with HSE06 and twice with dielectric-dependent PBE0, 6 runs (108 atoms): 195 to 563 s each on 16 vCPUs (AMD EPYC, Intel Xeon).", "melt and quench of the insulator on the channel with PET-MAD, 10 runs (294 atoms): 842 to 1,812 s each on 16 vCPUs (AMD EPYC, Intel Xeon).", "r²SCAN relaxation of the stack in the DFT code, 10 runs (384 atoms): 378 to 953 s each on 16 vCPUs (AMD EPYC, Intel Xeon)."]}